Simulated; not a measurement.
{"material": "amorphous Hf₀.₈Mg₀.₂O₁.₁N₀.₄₇ on GaN", "family": "amorphous insulators on GaN and silicon carbide", "design": {"channel": "GaN", "host": "Hf", "guest": "Mg", "share": 0.2, "nitrogen": 0.3}, "what": "one periodic stack of amorphous Hf₀.₈Mg₀.₂O₁.₁N₀.₄₇ and GaN(0001), with two interfaces", "formula": "Ga120Hf36Mg9H18N144O54", "method": "Quenched from the melt with the learned potential PET-MAD, and partly relaxed in r²SCAN with the channel's inner planes held. The barriers use this stack's line-up, HSE06 edges for the channel, and dielectric-dependent PBE0 edges for the vibrating glass. The channel is two mirrored halves, whose backs are capped with hydrogen and face each other across a gap.", "check_against_measurements": {"summary": "Barriers for holes were compared with 18 photoemission values from three groups, mostly of simple oxides on GaN. A change of insulator within one group's values was 0.63 eV off, against 1.03 eV for predicting no change, but among the metal oxides alone it was hardly better than predicting no change. Barriers for electrons failed the same check (1.6 eV off, no better than no change), and oxynitrides, the interface's own dipole and the other properties are unchecked.", "properties": {"barrier for holes": {"bar": "missed, with an error in a change of 0.63 eV, where 0.5 was allowed and predicting no change gives 1.03", "least_change_taken_as_resolved": "0.65 eV"}}, "failed": {"barrier for electrons": "an error in a change of 1.63 eV, against a bar of 0.50 and 1.60 for predicting no change"}}, "known_limit": "Against 12 measured cases on GaN and SiC, ten of this method's conduction edges were within about 0.8 eV, as often high as low. MgO's was about 3 eV too low, and that of an oxide of Al and Ti 1.5 eV too high. So a change in the barrier for electrons between insulators was no better than predicting none.", "caveats": ["By our own rule, a cell is partly crystallised if its cations' strongest Bragg peak is over half a perfect crystal's. Glassy ones have 0.15 to 0.4 of it, and some lie between.", "The hybrid's gaps of these glasses can miss those of real films by about 2 eV either way. Silica's is 9.9 eV against a measured 8.9 (Afanas'ev and Stesmans, 2000), and MgO's barriers on GaN are 2.3 eV for holes and 0.1 for electrons, against a measured 1.2 and 2.8 (Supardan and colleagues, 2019)."], "against_photoemission": "This very pair wasn't compared. In the check's HfO₂ on GaN, the barrier for holes is 0.31 eV above the median of 2 series of measurements (whose values span 1.3 eV). Nitrogen moves the valence edge, and this design may miss by another amount.", "quench_ps": 13.8, "partly_crystallised": false, "strongest_bragg_peak_of_the_cations": 0.296, "barriers_ev": {"electrons": 1.404, "holes": -0.072}, "r2scan_gap_at_one_k_point_ev": 1.278, "largest_force_left_ev_angstrom": 0.091, "structure_from_learned_potential": {"lattice_angstrom": [[9.567, 5.524, 0.0], [-9.567, 5.524, 0.0], [0.0, 0.0, 46.389]], "sites_fractional": [["Ga", 0.0005, 0.5092, 0.604], ["Ga", 0.1722, 0.8417, 0.6054], ["Ga", 0.9983, 0.005, 0.6035], ["Ga", 0.1723, 0.3329, 0.6067], ["Ga", 0.3313, 0.6709, 0.6015], ["Ga", 0.3384, 0.1723, 0.607], ["Ga", 0.5032, 0.5048, 0.5971], ["Ga", 0.663, 0.8354, 0.6077], ["Ga", 0.5207, 0.013, 0.6029], ["Ga", 0.6753, 0.3399, 0.6073], ["Ga", 0.8383, 0.6745, 0.6067], ["Ga", 0.8208, 0.1601, 0.6033], ["N", 0.1662, 0.6732, 0.5896], ["N", 0.3453, 0.0074, 0.5927], ["N", 0.1705, 0.1706, 0.5908], ["N", 0.3337, 0.5017, 0.5902], ["N", 0.5022, 0.8375, 0.591], ["N", 0.5069, 0.3383, 0.5921], ["N", 0.6706, 0.6729, 0.5916], ["N", 0.8273, 0.9979, 0.5903], ["N", 0.6708, 0.1823, 0.5879], ["N", 0.8335, 0.5073, 0.5916], ["N", 0.0028, 0.8379, 0.5908], ["N", 0.9992, 0.3334, 0.5945], ["Ga", 0.1658, 0.6681, 0.5481], ["Ga", 0.3345, 0.0007, 0.5496], ["Ga", 0.1673, 0.1672, 0.549], ["Ga", 0.3316, 0.4993, 0.5476], ["Ga", 0.5015, 0.8344, 0.5486], ["Ga", 0.5011, 0.3313, 0.5487], ["Ga", 0.6699, 0.67, 0.5485], ["Ga", 0.8325, 0.9992, 0.5486], ["Ga", 0.6671, 0.1689, 0.5472], ["Ga", 0.8324, 0.5006, 0.5493], ["Ga", 0.0004, 0.8335, 0.5491], ["Ga", 0.0, 0.3331, 0.5498], ["N", 0.0, 0.5, 0.535], ["N", 0.1667, 0.8333, 0.535], ["N", 0.0, 0.0, 0.535], ["N", 0.1667, 0.3333, 0.535], ["N", 0.3333, 0.6667, 0.535], ["N", 0.3333, 0.1667, 0.535], ["N", 0.5, 0.5, 0.535], ["N", 0.6667, 0.8333, 0.535], ["N", 0.5, 0.0, 0.535], ["N", 0.6667, 0.3333, 0.535], ["N", 0.8333, 0.6667, 0.535], ["N", 0.8333, 0.1667, 0.535], ["Ga", 0.0, 0.5, 0.4929], ["Ga", 0.1667, 0.8333, 0.4929], ["Ga", 0.0, 0.0, 0.4929], ["Ga", 0.1667, 0.3333, 0.4929], ["Ga", 0.3333, 0.6667, 0.4929], ["Ga", 0.3333, 0.1667, 0.4929], ["Ga", 0.5, 0.5, 0.4929], ["Ga", 0.6667, 0.8333, 0.4929], ["Ga", 0.5, 0.0, 0.4929], ["Ga", 0.6667, 0.3333, 0.4929], ["Ga", 0.8333, 0.6667, 0.4929], ["Ga", 0.8333, 0.1667, 0.4929], ["N", 0.1667, 0.6667, 0.4791], ["N", 0.3333, 1.0, 0.4791], ["N", 0.1667, 0.1667, 0.4791], ["N", 0.3333, 0.5, 0.4791], ["N", 0.5, 0.8333, 0.4791], ["N", 0.5, 0.3333, 0.4791], ["N", 0.6667, 0.6667, 0.4791], ["N", 0.8333, 1.0, 0.4791], ["N", 0.6667, 0.1667, 0.4791], ["N", 0.8333, 0.5, 0.4791], ["N", 0.0, 0.8333, 0.4791], ["N", 1.0, 0.3333, 0.4791], ["Ga", 0.1667, 0.6667, 0.4369], ["Ga", 0.3333, 1.0, 0.4369], ["Ga", 0.1667, 0.1667, 0.4369], ["Ga", 0.3333, 0.5, 0.4369], ["Ga", 0.5, 0.8333, 0.4369], ["Ga", 0.5, 0.3333, 0.4369], ["Ga", 0.6667, 0.6667, 0.4369], ["Ga", 0.8333, 1.0, 0.4369], ["Ga", 0.6667, 0.1667, 0.4369], ["Ga", 0.8333, 0.5, 0.4369], ["Ga", 0.0, 0.8333, 0.4369], ["Ga", 1.0, 0.3333, 0.4369], ["N", 0.0, 0.5, 0.4231], ["N", 0.1667, 0.8333, 0.4231], ["N", 0.0, 0.0, 0.4231], ["N", 0.1667, 0.3333, 0.4231], ["N", 0.3333, 0.6667, 0.4231], ["N", 0.3333, 0.1667, 0.4231], ["N", 0.5, 0.5, 0.4231], ["N", 0.6667, 0.8333, 0.4231], ["N", 0.5, 0.0, 0.4231], ["N", 0.6667, 0.3333, 0.4231], ["N", 0.8333, 0.6667, 0.4231], ["N", 0.8333, 0.1667, 0.4231], ["Ga", 0.0, 0.5, 0.3809], ["Ga", 0.1667, 0.8333, 0.3809], ["Ga", 0.0, 0.0, 0.3809], ["Ga", 0.1667, 0.3333, 0.3809], ["Ga", 0.3333, 0.6667, 0.3809], ["Ga", 0.3333, 0.1667, 0.3809], ["Ga", 0.5, 0.5, 0.3809], ["Ga", 0.6667, 0.8333, 0.3809], ["Ga", 0.5, 0.0, 0.3809], ["Ga", 0.6667, 0.3333, 0.3809], ["Ga", 0.8333, 0.6667, 0.3809], ["Ga", 0.8333, 0.1667, 0.3809], ["N", 0.1667, 0.6667, 0.3671], ["N", 0.3333, 1.0, 0.3671], ["N", 0.1667, 0.1667, 0.3671], ["N", 0.3333, 0.5, 0.3671], ["N", 0.5, 0.8333, 0.3671], ["N", 0.5, 0.3333, 0.3671], ["N", 0.6667, 0.6667, 0.3671], ["N", 0.8333, 1.0, 0.3671], ["N", 0.6667, 0.1667, 0.3671], ["N", 0.8333, 0.5, 0.3671], ["N", 0.0, 0.8333, 0.3671], ["N", 1.0, 0.3333, 0.3671], ["H", 0.3333, 1.0, 0.3451], ["H", 0.1667, 0.1667, 0.3451], ["H", 0.3333, 0.5, 0.3451], ["H", 0.5, 0.8333, 0.3451], ["H", 0.6667, 0.6667, 0.3451], ["H", 0.6667, 0.1667, 0.3451], ["H", 0.8333, 0.5, 0.3451], ["H", 0.0, 0.8333, 0.3451], ["H", 1.0, 0.3333, 0.3451], ["Ga", 0.9985, 0.4958, 0.9999], ["Ga", 0.1661, 0.8289, 0.9995], ["Ga", 0.9969, 0.994, 0.9984], ["Ga", 0.1628, 0.3256, 0.0005], ["Ga", 0.3315, 0.6609, 0.0023], ["Ga", 0.3275, 0.1572, 0.9989], ["Ga", 0.4953, 0.4923, 0.0012], ["Ga", 0.67, 0.8315, 0.0011], ["Ga", 0.4964, 0.9985, 0.0016], ["Ga", 0.6658, 0.3309, 0.0013], ["Ga", 0.8328, 0.6612, 0.9992], ["Ga", 0.8325, 0.1661, 0.0025], ["N", 0.1656, 0.6633, 0.0137], ["N", 0.3295, 0.9949, 0.0144], ["N", 0.1632, 0.1595, 0.0136], ["N", 0.3299, 0.4932, 0.0145], ["N", 0.5013, 0.8315, 0.0135], ["N", 0.4947, 0.3255, 0.0139], ["N", 0.6651, 0.6617, 0.013], ["N", 0.8335, 0.9971, 0.0144], ["N", 0.6631, 0.1636, 0.0144], ["N", 0.8321, 0.4974, 0.0144], ["N", 0.998, 0.8282, 0.013], ["N", 0.001, 0.332, 0.0144], ["Ga", 0.166, 0.6665, 0.056], ["Ga", 0.3324, 0.9996, 0.0562], ["Ga", 0.1663, 0.1654, 0.0557], ["Ga", 0.3327, 0.4986, 0.0565], ["Ga", 0.5007, 0.8335, 0.0562], ["Ga", 0.4989, 0.3317, 0.056], ["Ga", 0.667, 0.6659, 0.0558], ["Ga", 0.8342, 0.9996, 0.0563], ["Ga", 0.6661, 0.1665, 0.0565], ["Ga", 0.8335, 0.5002, 0.0561], ["Ga", 0.9998, 0.833, 0.0554], ["Ga", 0.0009, 0.3339, 0.0563], ["N", 0.0, 0.5, 0.0698], ["N", 0.1667, 0.8333, 0.0698], ["N", 0.0, 0.0, 0.0698], ["N", 0.1667, 0.3333, 0.0698], ["N", 0.3333, 0.6667, 0.0698], ["N", 0.3333, 0.1667, 0.0698], ["N", 0.5, 0.5, 0.0698], ["N", 0.6667, 0.8333, 0.0698], ["N", 0.5, 0.0, 0.0698], ["N", 0.6667, 0.3333, 0.0698], ["N", 0.8333, 0.6667, 0.0698], ["N", 0.8333, 0.1667, 0.0698], ["Ga", 0.0, 0.5, 0.112], ["Ga", 0.1667, 0.8333, 0.112], ["Ga", 0.0, 0.0, 0.112], ["Ga", 0.1667, 0.3333, 0.112], ["Ga", 0.3333, 0.6667, 0.112], ["Ga", 0.3333, 0.1667, 0.112], ["Ga", 0.5, 0.5, 0.112], ["Ga", 0.6667, 0.8333, 0.112], ["Ga", 0.5, 0.0, 0.112], ["Ga", 0.6667, 0.3333, 0.112], ["Ga", 0.8333, 0.6667, 0.112], ["Ga", 0.8333, 0.1667, 0.112], ["N", 0.1667, 0.6667, 0.1258], ["N", 0.3333, 1.0, 0.1258], ["N", 0.1667, 0.1667, 0.1258], ["N", 0.3333, 0.5, 0.1258], ["N", 0.5, 0.8333, 0.1258], ["N", 0.5, 0.3333, 0.1258], ["N", 0.6667, 0.6667, 0.1258], ["N", 0.8333, 1.0, 0.1258], ["N", 0.6667, 0.1667, 0.1258], ["N", 0.8333, 0.5, 0.1258], ["N", 0.0, 0.8333, 0.1258], ["N", 1.0, 0.3333, 0.1258], ["Ga", 0.1667, 0.6667, 0.168], ["Ga", 0.3333, 1.0, 0.168], ["Ga", 0.1667, 0.1667, 0.168], ["Ga", 0.3333, 0.5, 0.168], ["Ga", 0.5, 0.8333, 0.168], ["Ga", 0.5, 0.3333, 0.168], ["Ga", 0.6667, 0.6667, 0.168], ["Ga", 0.8333, 1.0, 0.168], ["Ga", 0.6667, 0.1667, 0.168], ["Ga", 0.8333, 0.5, 0.168], ["Ga", 0.0, 0.8333, 0.168], ["Ga", 1.0, 0.3333, 0.168], ["N", 0.0, 0.5, 0.1818], ["N", 0.1667, 0.8333, 0.1818], ["N", 0.0, 0.0, 0.1818], ["N", 0.1667, 0.3333, 0.1818], ["N", 0.3333, 0.6667, 0.1818], ["N", 0.3333, 0.1667, 0.1818], ["N", 0.5, 0.5, 0.1818], ["N", 0.6667, 0.8333, 0.1818], ["N", 0.5, 0.0, 0.1818], ["N", 0.6667, 0.3333, 0.1818], ["N", 0.8333, 0.6667, 0.1818], ["N", 0.8333, 0.1667, 0.1818], ["Ga", 0.0, 0.5, 0.2239], ["Ga", 0.1667, 0.8333, 0.2239], ["Ga", 0.0, 0.0, 0.2239], ["Ga", 0.1667, 0.3333, 0.2239], ["Ga", 0.3333, 0.6667, 0.2239], ["Ga", 0.3333, 0.1667, 0.2239], ["Ga", 0.5, 0.5, 0.2239], ["Ga", 0.6667, 0.8333, 0.2239], ["Ga", 0.5, 0.0, 0.2239], ["Ga", 0.6667, 0.3333, 0.2239], ["Ga", 0.8333, 0.6667, 0.2239], ["Ga", 0.8333, 0.1667, 0.2239], ["N", 0.1667, 0.6667, 0.2377], ["N", 0.3333, 1.0, 0.2377], ["N", 0.1667, 0.1667, 0.2377], ["N", 0.3333, 0.5, 0.2377], ["N", 0.5, 0.8333, 0.2377], ["N", 0.5, 0.3333, 0.2377], ["N", 0.6667, 0.6667, 0.2377], ["N", 0.8333, 1.0, 0.2377], ["N", 0.6667, 0.1667, 0.2377], ["N", 0.8333, 0.5, 0.2377], ["N", 0.0, 0.8333, 0.2377], ["N", 1.0, 0.3333, 0.2377], ["H", 0.3333, 1.0, 0.2597], ["H", 0.1667, 0.1667, 0.2597], ["H", 0.3333, 0.5, 0.2597], ["H", 0.5, 0.8333, 0.2597], ["H", 0.6667, 0.6667, 0.2597], ["H", 0.6667, 0.1667, 0.2597], ["H", 0.8333, 0.5, 0.2597], ["H", 0.0, 0.8333, 0.2597], ["H", 1.0, 0.3333, 0.2597], ["Hf", 0.4314, 0.7238, 0.6734], ["N", 0.2007, 0.1781, 0.7015], ["O", 0.1375, 0.9707, 0.9089], ["O", 0.9441, 0.2877, 0.6786], ["Hf", 0.1127, 0.4669, 0.6648], ["O", 0.5127, 0.0214, 0.8603], ["O", 0.8862, 0.468, 0.8058], ["O", 0.4673, 0.9749, 0.961], ["O", 0.7895, 0.3166, 0.9084], ["O", 0.6649, 0.3461, 0.9614], ["Mg", 0.6533, 0.6417, 0.9409], ["Hf", 0.9295, 0.9533, 0.783], ["N", 0.4828, 0.5182, 0.8536], ["N", 0.188, 0.3048, 0.8542], ["Hf", 0.1179, 0.63, 0.8808], ["N", 0.9864, 0.9893, 0.9572], ["Hf", 0.1226, 0.63, 0.729], ["O", 0.211, 0.3709, 0.6467], ["Hf", 0.1449, 0.0214, 0.6636], ["N", 0.1397, 0.0677, 0.7669], ["O", 0.6915, 0.2419, 0.7042], ["O", 0.4066, 0.1027, 0.7377], ["O", 0.8275, 0.1656, 0.9635], ["Hf", 0.8074, 0.3402, 0.8388], ["O", 0.9433, 0.488, 0.7539], ["Hf", 0.4944, 0.3159, 0.9377], ["O", 0.6337, 0.7915, 0.6472], ["O", 0.4439, 0.5581, 0.6846], ["N", 0.4599, 0.9528, 0.8048], ["O", 0.6779, 0.8353, 0.9592], ["Hf", 0.2118, 0.2795, 0.7607], ["O", 0.5594, 0.9637, 0.7506], ["Hf", 0.5213, 0.3663, 0.8136], ["O", 0.3976, 0.3958, 0.7411], ["Mg", 0.5221, 0.3034, 0.7356], ["Hf", 0.7228, 0.1235, 0.675], ["O", 0.6584, 0.4896, 0.9154], ["O", 0.9237, 0.5846, 0.6998], ["N", 0.3388, 0.1583, 0.8398], ["Hf", 0.2946, 0.4958, 0.8255], ["N", 0.979, 0.0061, 0.6434], ["N", 0.5491, 0.3981, 0.6937], ["N", 0.7532, 0.1819, 0.8007], ["Hf", 0.8438, 0.0396, 0.9392], ["O", 0.0144, 0.1741, 0.7952], ["O", 0.0129, 0.5446, 0.6433], ["Hf", 0.3412, 0.9733, 0.8392], ["N", 0.213, 0.5273, 0.9027], ["O", 0.5902, 0.8259, 0.8569], ["N", 0.5459, 0.9256, 0.6918], ["Hf", 0.6771, 0.9023, 0.7247], ["O", 0.998, 0.1585, 0.9107], ["Hf", 0.421, 0.7039, 0.8822], ["O", 0.3515, 0.6554, 0.9625], ["N", 0.6411, 0.3556, 0.8496], ["Hf", 0.6574, 0.004, 0.8305], ["O", 0.8295, 0.6573, 0.958], ["Hf", 0.1893, 0.0106, 0.7289], ["Mg", 0.4144, 0.947, 0.7193], ["Hf", 0.5519, 0.5611, 0.7206], ["O", 0.9823, 0.4472, 0.8638], ["O", 0.2805, 0.6454, 0.8505], ["O", 0.6793, 0.0625, 0.6338], ["O", 0.4807, 0.1537, 0.911], ["Hf", 0.3089, 0.4868, 0.9351], ["O", 0.8418, 0.9904, 0.7501], ["Hf", 0.6569, 0.7061, 0.8342], ["O", 0.9006, 0.7579, 0.7685], ["O", 0.6709, 0.5703, 0.8047], ["N", 0.5976, 0.3172, 0.7786], ["N", 0.8121, 0.7267, 0.8614], ["Hf", 0.9599, 0.3398, 0.78], ["O", 0.709, 0.3268, 0.6464], ["Hf", 0.1568, 0.1473, 0.9346], ["O", 0.8387, 0.6849, 0.6472], ["Mg", 0.0567, 0.3258, 0.8845], ["O", 0.5054, 0.6621, 0.9175], ["O", 0.1247, 0.4464, 0.8026], ["O", 0.166, 0.8643, 0.6449], ["Mg", 0.0018, 0.8115, 0.9399], ["O", 0.5327, 0.7169, 0.7443], ["Hf", 0.4387, 0.7738, 0.7762], ["O", 0.8207, 0.0245, 0.6923], ["Hf", 0.5738, 0.1198, 0.7772], ["O", 0.1742, 0.3193, 0.96], ["O", 0.1699, 0.8365, 0.9593], ["Hf", 0.8008, 0.5401, 0.7762], ["N", 0.1979, 0.8326, 0.7243], ["O", 0.7197, 0.7528, 0.7066], ["O", 0.7097, 0.5357, 0.7378], ["Hf", 0.1667, 0.172, 0.8218], ["N", 0.1571, 0.8132, 0.8562], ["Hf", 0.498, 0.8303, 0.9414], ["O", 0.9798, 0.4913, 0.9612], ["O", 0.2557, 0.6623, 0.7621], ["Hf", 0.7351, 0.4175, 0.6846], ["Hf", 0.3683, 0.3231, 0.8706], ["O", 0.3093, 0.6602, 0.6402], ["O", 0.6659, 0.9883, 0.9151], ["Hf", 0.3512, 0.3308, 0.6755], ["Hf", 0.642, 0.1345, 0.8944], ["O", 0.9812, 0.6502, 0.9083], ["Mg", 0.8869, 0.7266, 0.7234], ["N", 0.3326, 0.3256, 0.9131], ["N", 0.3314, 0.1907, 0.6465], ["N", 0.3235, 0.3473, 0.7994], ["Mg", 0.7031, 0.528, 0.8751], ["N", 0.3234, 0.1428, 0.9575], ["O", 0.7782, 0.1553, 0.8598], ["N", 0.0078, 0.8882, 0.6952], ["O", 0.0222, 0.9666, 0.829], ["N", 0.2255, 0.6043, 0.6953], ["Hf", 0.3164, 0.9682, 0.9318], ["Hf", 0.8307, 0.8485, 0.6677], ["Mg", 0.0054, 0.1844, 0.7066], ["O", 0.4888, 0.4822, 0.9607], ["O", 0.0568, 0.3068, 0.744], ["O", 0.4631, 0.6632, 0.8061], ["Hf", 0.0151, 0.8682, 0.866], ["Hf", 0.8398, 0.4796, 0.935], ["O", 0.7446, 0.8954, 0.8098], ["Mg", 0.019, 0.7062, 0.6665], ["N", 0.3692, 0.8288, 0.9081]]}, "structure_after_r2scan": {"lattice_angstrom": [[9.567, 5.524, 0.0], [-9.567, 5.524, 0.0], [0.0, 0.0, 46.389]], "sites_fractional": [["Ga", 0.9995, 0.5082, 0.6046], ["Ga", 0.1712, 0.8398, 0.6051], ["Ga", 0.9974, 0.0034, 0.6039], ["Ga", 0.1724, 0.3318, 0.6066], ["Ga", 0.3311, 0.6703, 0.6021], ["Ga", 0.3381, 0.1705, 0.6068], ["Ga", 0.5025, 0.5044, 0.5979], ["Ga", 0.6623, 0.8345, 0.6077], ["Ga", 0.5203, 0.0126, 0.6033], ["Ga", 0.6743, 0.3399, 0.6068], ["Ga", 0.8378, 0.6735, 0.6064], ["Ga", 0.8201, 0.1595, 0.6037], ["N", 0.1658, 0.6715, 0.5897], ["N", 0.3446, 0.0057, 0.5923], ["N", 0.17, 0.1693, 0.5907], ["N", 0.3335, 0.5017, 0.5902], ["N", 0.5015, 0.8368, 0.591], ["N", 0.5059, 0.3379, 0.5917], ["N", 0.6701, 0.6721, 0.5913], ["N", 0.8269, 0.9976, 0.5904], ["N", 0.6706, 0.1816, 0.5879], ["N", 0.8341, 0.5068, 0.5913], ["N", 0.0025, 0.8371, 0.5905], ["N", 0.9992, 0.3328, 0.5945], ["Ga", 0.1658, 0.6679, 0.5484], ["Ga", 0.3347, 0.0006, 0.5497], ["Ga", 0.1671, 0.1669, 0.5492], ["Ga", 0.3317, 0.4995, 0.5479], ["Ga", 0.5013, 0.8344, 0.5489], ["Ga", 0.5011, 0.3317, 0.5489], ["Ga", 0.6697, 0.6697, 0.5487], ["Ga", 0.8324, 0.9992, 0.5489], ["Ga", 0.6671, 0.1688, 0.5474], ["Ga", 0.8328, 0.5008, 0.5494], ["Ga", 0.0003, 0.8335, 0.5491], ["Ga", 0.9998, 0.333, 0.5502], ["N", 0.0, 0.5, 0.535], ["N", 0.1667, 0.8333, 0.535], ["N", 0.0, 0.0, 0.535], ["N", 0.1667, 0.3333, 0.535], ["N", 0.3333, 0.6667, 0.535], ["N", 0.3333, 0.1667, 0.535], ["N", 0.5, 0.5, 0.535], ["N", 0.6667, 0.8333, 0.535], ["N", 0.5, 0.0, 0.535], ["N", 0.6667, 0.3333, 0.535], ["N", 0.8333, 0.6667, 0.535], ["N", 0.8333, 0.1667, 0.535], ["Ga", 0.0, 0.5, 0.4929], ["Ga", 0.1667, 0.8333, 0.4929], ["Ga", 0.0, 0.0, 0.4929], ["Ga", 0.1667, 0.3333, 0.4929], ["Ga", 0.3333, 0.6667, 0.4929], ["Ga", 0.3333, 0.1667, 0.4929], ["Ga", 0.5, 0.5, 0.4929], ["Ga", 0.6667, 0.8333, 0.4929], ["Ga", 0.5, 0.0, 0.4929], ["Ga", 0.6667, 0.3333, 0.4929], ["Ga", 0.8333, 0.6667, 0.4929], ["Ga", 0.8333, 0.1667, 0.4929], ["N", 0.1667, 0.6667, 0.4791], ["N", 0.3333, 1.0, 0.4791], ["N", 0.1667, 0.1667, 0.4791], ["N", 0.3333, 0.5, 0.4791], ["N", 0.5, 0.8333, 0.4791], ["N", 0.5, 0.3333, 0.4791], ["N", 0.6667, 0.6667, 0.4791], ["N", 0.8333, 1.0, 0.4791], ["N", 0.6667, 0.1667, 0.4791], ["N", 0.8333, 0.5, 0.4791], ["N", 0.0, 0.8333, 0.4791], ["N", 1.0, 0.3333, 0.4791], ["Ga", 0.1667, 0.6667, 0.4369], ["Ga", 0.3333, 1.0, 0.4369], ["Ga", 0.1667, 0.1667, 0.4369], ["Ga", 0.3333, 0.5, 0.4369], ["Ga", 0.5, 0.8333, 0.4369], ["Ga", 0.5, 0.3333, 0.4369], ["Ga", 0.6667, 0.6667, 0.4369], ["Ga", 0.8333, 1.0, 0.4369], ["Ga", 0.6667, 0.1667, 0.4369], ["Ga", 0.8333, 0.5, 0.4369], ["Ga", 0.0, 0.8333, 0.4369], ["Ga", 1.0, 0.3333, 0.4369], ["N", 0.0, 0.5, 0.4231], ["N", 0.1667, 0.8333, 0.4231], ["N", 0.0, 0.0, 0.4231], ["N", 0.1667, 0.3333, 0.4231], ["N", 0.3333, 0.6667, 0.4231], ["N", 0.3333, 0.1667, 0.4231], ["N", 0.5, 0.5, 0.4231], ["N", 0.6667, 0.8333, 0.4231], ["N", 0.5, 0.0, 0.4231], ["N", 0.6667, 0.3333, 0.4231], ["N", 0.8333, 0.6667, 0.4231], ["N", 0.8333, 0.1667, 0.4231], ["Ga", 0.0, 0.5, 0.3809], ["Ga", 0.1667, 0.8333, 0.3809], ["Ga", 0.0, 0.0, 0.3809], ["Ga", 0.1667, 0.3333, 0.3809], ["Ga", 0.3333, 0.6667, 0.3809], ["Ga", 0.3333, 0.1667, 0.3809], ["Ga", 0.5, 0.5, 0.3809], ["Ga", 0.6667, 0.8333, 0.3809], ["Ga", 0.5, 0.0, 0.3809], ["Ga", 0.6667, 0.3333, 0.3809], ["Ga", 0.8333, 0.6667, 0.3809], ["Ga", 0.8333, 0.1667, 0.3809], ["N", 0.1667, 0.6667, 0.3671], ["N", 0.3333, 1.0, 0.3671], ["N", 0.1667, 0.1667, 0.3671], ["N", 0.3333, 0.5, 0.3671], ["N", 0.5, 0.8333, 0.3671], ["N", 0.5, 0.3333, 0.3671], ["N", 0.6667, 0.6667, 0.3671], ["N", 0.8333, 1.0, 0.3671], ["N", 0.6667, 0.1667, 0.3671], ["N", 0.8333, 0.5, 0.3671], ["N", 0.0, 0.8333, 0.3671], ["N", 1.0, 0.3333, 0.3671], ["H", 0.3333, 1.0, 0.3451], ["H", 0.1667, 0.1667, 0.3451], ["H", 0.3333, 0.5, 0.3451], ["H", 0.5, 0.8333, 0.3451], ["H", 0.6667, 0.6667, 0.3451], ["H", 0.6667, 0.1667, 0.3451], ["H", 0.8333, 0.5, 0.3451], ["H", 0.0, 0.8333, 0.3451], ["H", 1.0, 0.3333, 0.3451], ["Ga", 0.0001, 0.4969, 0.0003], ["Ga", 0.1659, 0.8295, 0.9994], ["Ga", 0.996, 0.9945, 0.9983], ["Ga", 0.163, 0.3256, 0.0006], ["Ga", 0.3328, 0.6622, 0.0017], ["Ga", 0.3275, 0.1571, 0.9987], ["Ga", 0.4957, 0.4926, 0.0012], ["Ga", 0.6689, 0.8322, 0.0001], ["Ga", 0.4952, 0.9963, 0.0006], ["Ga", 0.6658, 0.3307, 0.0019], ["Ga", 0.8326, 0.6617, 0.9994], ["Ga", 0.8324, 0.166, 0.0024], ["N", 0.1671, 0.6646, 0.0138], ["N", 0.3302, 0.9948, 0.0143], ["N", 0.1631, 0.1598, 0.0138], ["N", 0.33, 0.4937, 0.0144], ["N", 0.5015, 0.8315, 0.0137], ["N", 0.4952, 0.3259, 0.0141], ["N", 0.6652, 0.6628, 0.013], ["N", 0.8323, 0.997, 0.0144], ["N", 0.6622, 0.1622, 0.0142], ["N", 0.8328, 0.4978, 0.0145], ["N", 0.998, 0.8287, 0.0132], ["N", 0.0009, 0.3318, 0.0145], ["Ga", 0.1665, 0.6669, 0.0558], ["Ga", 0.3327, 0.9996, 0.0559], ["Ga", 0.1662, 0.1654, 0.0555], ["Ga", 0.3326, 0.4988, 0.0562], ["Ga", 0.5008, 0.8336, 0.0559], ["Ga", 0.4986, 0.3317, 0.0559], ["Ga", 0.667, 0.6664, 0.0556], ["Ga", 0.8338, 0.9993, 0.056], ["Ga", 0.6657, 0.1659, 0.0562], ["Ga", 0.8336, 0.5004, 0.0561], ["Ga", 0.9999, 0.8331, 0.0553], ["Ga", 0.0008, 0.3337, 0.0562], ["N", 0.0, 0.5, 0.0698], ["N", 0.1667, 0.8333, 0.0698], ["N", 0.0, 0.0, 0.0698], ["N", 0.1667, 0.3333, 0.0698], ["N", 0.3333, 0.6667, 0.0698], ["N", 0.3333, 0.1667, 0.0698], ["N", 0.5, 0.5, 0.0698], ["N", 0.6667, 0.8333, 0.0698], ["N", 0.5, 0.0, 0.0698], ["N", 0.6667, 0.3333, 0.0698], ["N", 0.8333, 0.6667, 0.0698], ["N", 0.8333, 0.1667, 0.0698], ["Ga", 0.0, 0.5, 0.112], ["Ga", 0.1667, 0.8333, 0.112], ["Ga", 0.0, 0.0, 0.112], ["Ga", 0.1667, 0.3333, 0.112], ["Ga", 0.3333, 0.6667, 0.112], ["Ga", 0.3333, 0.1667, 0.112], ["Ga", 0.5, 0.5, 0.112], ["Ga", 0.6667, 0.8333, 0.112], ["Ga", 0.5, 0.0, 0.112], ["Ga", 0.6667, 0.3333, 0.112], ["Ga", 0.8333, 0.6667, 0.112], ["Ga", 0.8333, 0.1667, 0.112], ["N", 0.1667, 0.6667, 0.1258], ["N", 0.3333, 1.0, 0.1258], ["N", 0.1667, 0.1667, 0.1258], ["N", 0.3333, 0.5, 0.1258], ["N", 0.5, 0.8333, 0.1258], ["N", 0.5, 0.3333, 0.1258], ["N", 0.6667, 0.6667, 0.1258], ["N", 0.8333, 1.0, 0.1258], ["N", 0.6667, 0.1667, 0.1258], ["N", 0.8333, 0.5, 0.1258], ["N", 0.0, 0.8333, 0.1258], ["N", 1.0, 0.3333, 0.1258], ["Ga", 0.1667, 0.6667, 0.168], ["Ga", 0.3333, 1.0, 0.168], ["Ga", 0.1667, 0.1667, 0.168], ["Ga", 0.3333, 0.5, 0.168], ["Ga", 0.5, 0.8333, 0.168], ["Ga", 0.5, 0.3333, 0.168], ["Ga", 0.6667, 0.6667, 0.168], ["Ga", 0.8333, 1.0, 0.168], ["Ga", 0.6667, 0.1667, 0.168], ["Ga", 0.8333, 0.5, 0.168], ["Ga", 0.0, 0.8333, 0.168], ["Ga", 1.0, 0.3333, 0.168], ["N", 0.0, 0.5, 0.1818], ["N", 0.1667, 0.8333, 0.1818], ["N", 0.0, 0.0, 0.1818], ["N", 0.1667, 0.3333, 0.1818], ["N", 0.3333, 0.6667, 0.1818], ["N", 0.3333, 0.1667, 0.1818], ["N", 0.5, 0.5, 0.1818], ["N", 0.6667, 0.8333, 0.1818], ["N", 0.5, 0.0, 0.1818], ["N", 0.6667, 0.3333, 0.1818], ["N", 0.8333, 0.6667, 0.1818], ["N", 0.8333, 0.1667, 0.1818], ["Ga", 0.0, 0.5, 0.2239], ["Ga", 0.1667, 0.8333, 0.2239], ["Ga", 0.0, 0.0, 0.2239], ["Ga", 0.1667, 0.3333, 0.2239], ["Ga", 0.3333, 0.6667, 0.2239], ["Ga", 0.3333, 0.1667, 0.2239], ["Ga", 0.5, 0.5, 0.2239], ["Ga", 0.6667, 0.8333, 0.2239], ["Ga", 0.5, 0.0, 0.2239], ["Ga", 0.6667, 0.3333, 0.2239], ["Ga", 0.8333, 0.6667, 0.2239], ["Ga", 0.8333, 0.1667, 0.2239], ["N", 0.1667, 0.6667, 0.2377], ["N", 0.3333, 1.0, 0.2377], ["N", 0.1667, 0.1667, 0.2377], ["N", 0.3333, 0.5, 0.2377], ["N", 0.5, 0.8333, 0.2377], ["N", 0.5, 0.3333, 0.2377], ["N", 0.6667, 0.6667, 0.2377], ["N", 0.8333, 1.0, 0.2377], ["N", 0.6667, 0.1667, 0.2377], ["N", 0.8333, 0.5, 0.2377], ["N", 0.0, 0.8333, 0.2377], ["N", 1.0, 0.3333, 0.2377], ["H", 0.3333, 1.0, 0.2597], ["H", 0.1667, 0.1667, 0.2597], ["H", 0.3333, 0.5, 0.2597], ["H", 0.5, 0.8333, 0.2597], ["H", 0.6667, 0.6667, 0.2597], ["H", 0.6667, 0.1667, 0.2597], ["H", 0.8333, 0.5, 0.2597], ["H", 0.0, 0.8333, 0.2597], ["H", 1.0, 0.3333, 0.2597], ["Hf", 0.4304, 0.7164, 0.6742], ["N", 0.2028, 0.1709, 0.6998], ["O", 0.1341, 0.9655, 0.9091], ["O", 0.947, 0.2806, 0.6771], ["Hf", 0.1135, 0.4618, 0.6643], ["O", 0.5186, 0.0166, 0.8607], ["O", 0.9024, 0.4648, 0.8052], ["O", 0.4627, 0.9658, 0.9606], ["O", 0.7936, 0.3205, 0.909], ["O", 0.6669, 0.344, 0.9622], ["Mg", 0.6534, 0.639, 0.9405], ["Hf", 0.9397, 0.9513, 0.7841], ["N", 0.48, 0.5304, 0.8558], ["N", 0.1988, 0.302, 0.8547], ["Hf", 0.1346, 0.6347, 0.8826], ["N", 0.9844, 0.9901, 0.9575], ["Hf", 0.1245, 0.6354, 0.7274], ["O", 0.2141, 0.3687, 0.646], ["Hf", 0.1442, 0.0159, 0.6635], ["N", 0.1446, 0.0687, 0.7662], ["O", 0.6947, 0.2328, 0.7035], ["O", 0.4082, 0.1002, 0.738], ["O", 0.8299, 0.1658, 0.9634], ["Hf", 0.8216, 0.3388, 0.8389], ["O", 0.9433, 0.484, 0.7528], ["Hf", 0.4962, 0.3116, 0.9381], ["O", 0.6316, 0.7865, 0.6467], ["O", 0.4456, 0.5506, 0.6842], ["N", 0.4712, 0.9506, 0.8051], ["O", 0.6775, 0.8368, 0.9588], ["Hf", 0.2059, 0.2818, 0.764], ["O", 0.5605, 0.9593, 0.75], ["Hf", 0.5312, 0.3568, 0.8144], ["O", 0.3893, 0.3918, 0.7424], ["Mg", 0.5154, 0.3008, 0.7386], ["Hf", 0.7235, 0.1126, 0.6754], ["O", 0.6601, 0.4864, 0.9156], ["O", 0.9202, 0.5812, 0.7002], ["N", 0.3551, 0.1578, 0.8411], ["Hf", 0.2991, 0.4885, 0.8229], ["N", 0.9782, 0.0039, 0.6436], ["N", 0.5487, 0.3901, 0.6956], ["N", 0.7626, 0.1761, 0.8003], ["Hf", 0.8391, 0.0375, 0.9388], ["O", 0.0244, 0.1656, 0.7972], ["O", 0.0121, 0.5413, 0.6438], ["Hf", 0.3501, 0.9688, 0.8395], ["N", 0.2203, 0.5192, 0.9025], ["O", 0.5944, 0.8198, 0.8572], ["N", 0.5488, 0.9189, 0.6914], ["Hf", 0.678, 0.8945, 0.7253], ["O", 0.9977, 0.1553, 0.9107], ["Hf", 0.4273, 0.6658, 0.8782], ["O", 0.3548, 0.6547, 0.9625], ["N", 0.6587, 0.3573, 0.8513], ["Hf", 0.6654, 0.9989, 0.8313], ["O", 0.83, 0.6562, 0.9585], ["Hf", 0.195, 0.0125, 0.7284], ["Mg", 0.4207, 0.9507, 0.7181], ["Hf", 0.5471, 0.554, 0.7214], ["O", 0.9917, 0.4478, 0.864], ["O", 0.278, 0.6305, 0.8495], ["O", 0.6779, 0.061, 0.6337], ["O", 0.48, 0.1517, 0.9109], ["Hf", 0.3119, 0.4852, 0.9359], ["O", 0.8339, 0.9704, 0.7526], ["Hf", 0.6712, 0.7044, 0.8353], ["O", 0.9126, 0.7539, 0.7689], ["O", 0.6794, 0.5632, 0.8069], ["N", 0.6045, 0.3115, 0.7796], ["N", 0.8215, 0.7259, 0.863], ["Hf", 0.9588, 0.337, 0.7775], ["O", 0.7045, 0.3322, 0.6457], ["Hf", 0.1557, 0.1468, 0.9346], ["O", 0.838, 0.6835, 0.6465], ["Mg", 0.0652, 0.325, 0.884], ["O", 0.5072, 0.6589, 0.9177], ["O", 0.1509, 0.4318, 0.7925], ["O", 0.1639, 0.859, 0.6442], ["Mg", 0.9981, 0.8154, 0.9408], ["O", 0.524, 0.7095, 0.7431], ["Hf", 0.4378, 0.7716, 0.7757], ["O", 0.8229, 0.0189, 0.6937], ["Hf", 0.584, 0.1148, 0.7774], ["O", 0.1741, 0.3168, 0.9604], ["O", 0.1641, 0.8354, 0.9596], ["Hf", 0.8098, 0.5405, 0.7767], ["N", 0.2043, 0.8357, 0.7191], ["O", 0.7165, 0.7448, 0.7065], ["O", 0.7047, 0.535, 0.7404], ["Hf", 0.1788, 0.1654, 0.8238], ["N", 0.1664, 0.8101, 0.8571], ["Hf", 0.4914, 0.8262, 0.9376], ["O", 0.9874, 0.4947, 0.9616], ["O", 0.2536, 0.6784, 0.762], ["Hf", 0.733, 0.4091, 0.6851], ["Hf", 0.3821, 0.3286, 0.8718], ["O", 0.3087, 0.6561, 0.6408], ["O", 0.6624, 0.993, 0.9147], ["Hf", 0.3549, 0.3256, 0.6752], ["Hf", 0.6453, 0.1419, 0.8935], ["O", 0.9703, 0.6369, 0.9062], ["Mg", 0.8809, 0.7232, 0.7236], ["N", 0.3354, 0.3227, 0.9136], ["N", 0.3346, 0.1855, 0.6463], ["N", 0.3368, 0.3397, 0.8012], ["Mg", 0.7572, 0.5328, 0.8786], ["N", 0.3232, 0.1426, 0.9578], ["O", 0.7846, 0.154, 0.8598], ["N", 0.0023, 0.883, 0.6945], ["O", 0.0348, 0.9586, 0.8296], ["N", 0.2245, 0.5927, 0.696], ["Hf", 0.3118, 0.9615, 0.931], ["Hf", 0.8287, 0.8436, 0.6678], ["Mg", 0.0107, 0.1791, 0.7053], ["O", 0.4918, 0.4801, 0.9611], ["O", 0.0407, 0.2836, 0.7429], ["O", 0.4646, 0.6573, 0.8046], ["Hf", 0.0259, 0.8657, 0.8671], ["Hf", 0.8423, 0.4779, 0.9365], ["O", 0.7576, 0.8917, 0.8122], ["Mg", 0.0163, 0.7041, 0.6669], ["N", 0.3494, 0.8172, 0.9085]]}, "definitions": "The barrier for holes is the channel's valence edge less the insulator's, and that for electrons is the insulator's conduction edge less the channel's. By our own rule, the glass's valence edge passes over one filled level for every 20 anions, which in oxides usually puts it 0.2 to 0.7 eV under the highest, and with nitrogen can put it further. Its conduction edge passes over up to as many empty levels that are spread over fewer than ten atoms.", "run_times": ["r²SCAN and HSE06 on the channel's crystal (4 atoms): 11 s on 16 vCPUs (Intel Xeon).", "melt, quench and vibrations of the glass with PET-MAD, 6 runs (103 atoms): 2,665 to 5,043 s each on 4 vCPUs (AMD EPYC).", "r²SCAN relaxation of the glass in the DFT code, 6 runs (103 atoms): 160 to 564 s each on 16 vCPUs (AMD EPYC, Intel Xeon).", "levels of the glass in the DFT code, once with HSE06 and twice with dielectric-dependent PBE0, 6 runs (103 atoms): 505 to 885 s each on 16 vCPUs (AMD EPYC, Intel Xeon).", "melt and quench of the insulator on the channel with PET-MAD, 10 runs (291 atoms): 1,194 to 2,089 s each on 16 vCPUs (AMD EPYC).", "r²SCAN relaxation of the stack in the DFT code, 10 runs (381 atoms): 440 to 851 s each on 16 vCPUs (AMD EPYC, Intel Xeon)."]}